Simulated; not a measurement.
{"formula": "IrPt2Zn5", "space_group": "I4/mmm", "property": "relaxed structure and formation energy", "method": {"name": "r²SCAN", "program": "our DFT code", "known_error": "On alloys and other crystals with few anions or none in our tests, it missed measured formation enthalpies by 0.05 eV per atom and volumes by 1.5% on average. Its competing phases and elements may have used any of our builds. Put on one zero, their energies agreed within 0.13 meV per atom in nine of ten, but about one magnetic run in fifty ended in another state."}, "notes": ["DFT took every step of the relaxation. No distortion of lower symmetry was looked for, except any that an order of spins or orbitals brings, so the crystal may be unstable against one.", "The values with spin–orbit coupling rest on a further run, with no atom moved. All the others leave it out. In our tests on six compounds, our DFT code and VASP differed by 0.01 eV per atom on average in the coupling's effect on the formation energy.", "The hull is built from a list of measured and predicted phases of these elements, in the same method. Most of those were relaxed by a learned potential and then loosely by DFT, which in a few left the potential's cell as it was.", "In our tests the cohesive energies of 22 transition metals missed by 0.4 eV per atom on average, and a compound carries its elements' errors in proportion.", "The states at the Fermi level are averaged over about 0.1 eV.", "A label such as Zn1 counts that element's sites, in the structure's order.", "The formation energy is relative to fcc Ir, fcc Pt and hcp Zn.", "Our list of phases has no other structure of this formula, so none was compared."], "caution": "Some of these results are doubtful; see the notes after them.", "structure": {"cell": {"a": 4.442, "c": 11.321}, "sites": [["Ir", "2a", 0, 0, 0], ["Pt", "4e", 0, 0, 0.2534], ["Zn", "2b", 0, 0, 0.5], ["Zn", "8g", 0, 0.5, 0.1245]], "relaxed_in": "r²SCAN", "before_relaxation": {"source": "a calculated one from the Alexandria database", "space_group": "I4/mmm", "cell": {"a": 4.505, "c": 11.407}, "sites": [["Ir", "2a", 0, 0, 0], ["Pt", "4e", 0, 0, 0.2528], ["Zn", "2b", 0, 0, 0.5], ["Zn", "8g", 0, 0.5, 0.1245]]}}, "values": {"formation_energy_eV_per_atom": -0.368, "energy_above_hull_meV_per_atom": 99, "cohesive_energy_eV_per_atom": 3.6, "band_gap_eV": 0.0, "states_at_fermi_level_per_eV_per_atom": 0.3, "unenhanced_sommerfeld_coefficient_mJ_per_K2_per_mol_of_atoms": 0.7, "density_g_per_cm3": 13.52, "volume_Å3_per_atom": 13.96, "magnetic_order": "none", "formation_energy_with_spin_orbit_eV_per_atom": -0.344, "band_gap_with_spin_orbit_eV": 0.0, "states_at_fermi_level_with_spin_orbit_per_eV_per_atom": 0.31, "dimensions_of_bonding": 3, "is_polar": false, "nearest_neighbours_Å": {"Pt–Zn": 2.62, "Ir–Zn": 2.63, "Zn–Zn": 2.63}, "neighbours": {"Ir": "8 Zn at 2.63 Å and 2 Pt at 2.87 Å", "Pt": "9 Zn (4 at 2.62, 4 at 2.66 and 1 at 2.79 Å) and 1 Ir at 2.87 Å", "Zn1": "8 Zn at 2.63 Å and 2 Pt at 2.79 Å", "Zn2": "4 Pt (2 at 2.62 and 2 at 2.66 Å), 2 Ir at 2.63 Å and 4 Zn (2 at 2.63, 1 at 2.82 and 1 at 2.84 Å)"}, "shortest_distances_of_other_pairs_Å": {"Pt–Pt": 3.14}, "lowest_mixture_of_other_formulas": [{"formula": "Ir4Zn9", "space_group": "I4/mmm", "share_of_atoms": 0.406, "formation_energy_eV_per_atom": -0.305, "structure_is_from": "our own calculations"}, {"formula": "Pt7Zn12", "space_group": "Pbam", "share_of_atoms": 0.356, "formation_energy_eV_per_atom": -0.542, "structure_is_from": "the Materials Project"}, {"formula": "PtZn", "space_group": "P4/mmm", "share_of_atoms": 0.237, "formation_energy_eV_per_atom": -0.632, "structure_is_from": "the Materials Project"}], "energy_above_that_mixture_meV_per_atom": 99, "lower_form_from_a_second_start": {"space_group": "I4/mmm", "cell": {"a": 3.907, "c": 14.625}, "sites": [["Ir", "2a", 0, 0, 0], ["Pt", "4e", 0, 0, 0.248], ["Zn", "2b", 0, 0, 0.5], ["Zn", "8g", 0, 0.5, 0.1258]]}}, "notes_on_the_results": {"notes": ["Started from a learned potential's guess instead, DFT relaxes the crystal into another form, with space group I4/mmm and 13.95 Å³ per atom, which is 57 meV per atom lower, and which the energy above the hull doesn't count.", "Neighbours in that form: Ir has 12 Zn (8 at 2.68 and 4 at 2.76 Å) [cuboctahedron]. Pt has 8 Zn (4 at 2.65 and 4 at 2.69 Å) and 4 Pt at 2.76 Å [cuboctahedron]. Zn1 has 8 Zn at 2.68 Å and 4 Ir at 2.76 Å [cuboctahedron]. Zn2 has 4 Pt (2 at 2.65 and 2 at 2.69 Å), 2 Ir at 2.68 Å and 6 Zn (2 at 2.68 and 4 at 2.76 Å) [cuboctahedron]. The shortest Ir–Pt distance is 3.63 Å and Ir–Ir 3.91 Å.", "The other values and the later notes are of the crystal, and not of that form.", "No lower state came from starting with parallel or opposed spins."]}, "run_times": {"relaxation_and_ground_state": ["The learned potential PET-MAD, first guess at the structure, which DFT may not use (8 atoms): 17 s on 4 vCPUs (Intel Xeon).", "Our DFT code, r²SCAN single point, 16 runs: from 8 s (8 atoms, 400 k-points, light settings) to 37 s (16 atoms, 196 k-points, spin-polarised, light settings) on 4 vCPUs (Intel Xeon), summing to 4.7 min.", "Our DFT code, r²SCAN single point, 4 runs (16 atoms, spin-polarised, light settings): from 9 s (144 k-points) to 26 s (288 k-points) on 16 vCPUs, summing to 66 s.", "Our DFT code, r²SCAN relaxation, 3 runs (8 atoms): from 16 s (147 k-points, 5 steps) to 32 s (400 k-points, 4 steps) on 4 vCPUs (Intel Xeon), summing to 77 s.", "Our DFT code, r²SCAN single point with band energies (8 atoms, 400 k-points, bands at 184 k-points): 50 s on 4 vCPUs (Intel Xeon).", "Our DFT code, r²SCAN single point with density of states (8 atoms, 243 k-points, 1,944-point k-mesh for the density of states): 20 s on 4 vCPUs (Intel Xeon).", "Our DFT code, r²SCAN+SOC single point with density of states (8 atoms, 243 k-points, 1,944-point k-mesh for the density of states): 18 s on 16 vCPUs (AMD EPYC).", "Together these used 52 vCPU-minutes."]}}